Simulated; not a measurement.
{"fragment": "CCHCHCHCHC", "formula": "C6H4", "face": "Mo(110)", "about": "Part of a network of reactions for the thermal atomic layer deposition of Mo on itself. The slab was cut from the crystal at rev-vdW-DF2's lattice (a = 3.149 Å), and is 6.7 Å thick, with its lowest 50% of atoms held. In rev-vdW-DF2's tests of this slab with Cl, CO and an adatom, a finer k-mesh than the energies' moved an energy of adsorption by up to 0.03 eV (1.5%), a wider cell (where the site was the same) by 0.02 eV (0.8%), and more held layers by 0.02 eV (0.9%), where the percentages are of those energies' mean size. ", "method": "Plane-wave PAW DFT. rev-vdW-DF2 made the structures and vibrations, from starts that learned potentials proposed, and r²SCAN+rVV10, optB88-vdW and RPBE are single points on those structures. optB88-vdW is close kin to rev-vdW-DF2, so their agreement shows little, and RPBE has no dispersion, so it binds large fragments too weakly. A star marks what is adsorbed. Each fragment is alone in its cell on a clean face, where a film that grows is crowded and rough. Energies are electronic, with no zero-point energy unless they say so. The slab is Mo64, with its lowest 32 atoms held, in a cell of 1.12 nm² by 22.5 Å, with a dipole correction. Its k-mesh is 2×2 shifted for structures and 3×3 for energies, which are extrapolated from a Gaussian smearing of 0.2 eV. Each energy had a search for lower electronic states. rev-vdW-DF2's also tested for a magnet, and the other methods have spin only where it found one. Free molecules and solids were relaxed in rev-vdW-DF2 too, in cells and meshes of their own, and each method has one cutoff for them and the slab. Atoms count as bonded within 1.22 times the sum of their covalent radii plus 0.1 Å, and hollows of different stacking aren't told apart. Wavenumbers are with the slab held still, so by the reduced mass the stretch of a bond to one of its atoms is too low, by up to about half where that atom is much the lighter.", "search": "The learned potential PET-MAD relaxed 112 starts, which were made by docking it at random sites. It then tried 96 changes to the lowest. Another learned potential relaxed 144 more starts. DFT relaxed 5 of the proposed structures.", "known_errors": ["Against 9 binding energies of H, O and small molecules on Ru, Rh and Ir, derived from measurements, the mean absolute error was 0.33 eV (29% of the mean size) in rev-vdW-DF2, 0.49 (43%) in r²SCAN+rVV10, 0.33 (29%) in optB88-vdW and 0.29 (25%) in RPBE. In rev-vdW-DF2, all of them were too strong. RPBE's error is mostly that of NH₃ and two alkanes, which it binds too weakly or not at all. In rev-vdW-DF2, 7 differences between them of over 0.2 eV (0.61 on average) were 25% off, and 100% had the right sign. So rev-vdW-DF2 missed our pass mark (0.2 eV and 25%, with differences under 50% off and 85% right in sign). Trends between faces are barely tested. No measured case had a halogen, a precursor or a large ligand, or was on Mo or a compound.", "A random 75 early fragments were searched again, about three times as hard and from another seed. In rev-vdW-DF2 that found a state over 0.1 eV lower (3% of a mean formation energy) in 6 of them, by at most 0.8 eV. The larger ones among them had had about 50 to 65 starts on PET-MAD, where later ones have 112."], "first_starts_that_became_something_else_on_PET-MAD": {"cyclo[CCCHCHCHCH]*": 5, "CHCCHCHCHC*": 2}, "formation_energy_eV": {"reaction": "6 CH4(g) → CCHCHCHCHC* + 10 H2(g)", "rev-vdW-DF2": 4.51, "r²SCAN+rVV10": 5.14, "optB88-vdW": 4.66, "RPBE": 6.61, "range": "2.10 eV, 40% of their mean size (0.63 eV without RPBE)", "signs": "agree"}, "in_rev-vdW-DF2": {"bonded": "C to 4 Mo; C to 1 Mo (×3); C to 2 Mo; H to 1 Mo; C to 3 Mo", "bonds_to_the_slab_Å": {"C1–Mo(s)": [2.11, 2.12, 2.37, 2.37], "C2–Mo(s)": [2.4], "C4–Mo(s)": [2.58], "C6–Mo(s)": [2.31, 2.41], "H7–Mo(s)": [2.06], "C8–Mo(s)": [2.24], "C10–Mo(s)": [2.06, 2.19, 2.21]}, "own_bonds_Å": {"C1–C2": 1.45, "C2–C4": 1.41, "C4–C6": 1.46, "C6–H7": 1.15, "C6–C8": 1.46, "C8–C10": 1.43}, "bader_charge_e": -2.21, "bader_charges_e": {"C1": -0.89, "C2": -0.11, "C4": -0.12, "C6": -0.28, "C8": -0.13, "C10": -0.82}, "work_function_eV": {"clean": 4.84, "with_it": 4.44}, "d_band_centre_of_the_bonded_atoms_when_clean_eV": -0.21, "largest_move_of_a_slab_atom_Å": 0.24, "wavenumbers_cm-1": "167 176 211 276 301 380 396 437 489 515 538 578 701 770 786 857 944 1022 1063 1125 1140 1160 1194 1292 1335 1393 2372 2999 3034 3060", "poses_and_their_eV_above_it_on_the_structures_mesh": [["C to 4 Mo; C to 1 Mo (×3); C to 2 Mo; H to 1 Mo; C to 3 Mo", 0.0], ["C to 3 Mo; C to 1 Mo (×2); C to 2 Mo (×2); C to 4 Mo", 0.03], ["C to 3 Mo (×3); C to 1 Mo (×3); H to 1 Mo", 0.06], ["C to 3 Mo (×2); C to 1 Mo; C to 2 Mo (×3)", 0.09]], "structure_Å": "C1 0.00 0.00 1.17; C2 0.83 -0.51 2.24; H3 1.48 0.14 2.84; C4 0.84 -1.90 2.47; H5 1.54 -2.34 3.18; C6 -0.29 -2.68 1.97; H7 -1.29 -2.12 1.99; C8 -0.45 -4.11 2.21; H9 0.22 -4.60 2.93; C10 -1.36 -4.85 1.39; Mo(s) -1.09 -1.44 0.06; Mo(s) -1.73 1.22 0.10; Mo(s) 1.73 -1.25 0.14; Mo(s) 1.00 1.43 -0.01; Mo(s) 0.06 -3.89 0.03; Mo(s) -1.79 -6.40 0.11; Mo(s) -2.80 -3.87 0.02"}, "run_times": ["a search for a fragment's poses with the learned potential PET-MAD (74 atoms): 282 s on 16 vCPUs (AMD EPYC).", "relaxations with a learned potential, and not DFT (74 atoms): 20 s on one shared H100.", "rev-vdW-DF2 relaxation of a slab, 6 runs (64 to 74 atoms): 29 to 86 s each on 16 vCPUs (AMD EPYC).", "rev-vdW-DF2 single point on a slab, with a search for lower electronic states, 4 runs (64 to 74 atoms): 19 to 252 s each on 16 vCPUs (AMD EPYC).", "r²SCAN+rVV10 single point on a slab, with a search for lower electronic states, 2 runs (64 to 74 atoms): 123 to 127 s each on 16 vCPUs (AMD EPYC).", "optB88-vdW single point on a slab, with a search for lower electronic states, 2 runs (64 to 74 atoms): 37 to 50 s each on 16 vCPUs (AMD EPYC).", "RPBE single point on a slab, with a search for lower electronic states, 2 runs (64 to 74 atoms): 32 to 44 s each on 16 vCPUs (AMD EPYC).", "rev-vdW-DF2 force constants of an adsorbate by finite differences in the DFT code, 2 runs (74 atoms): 374 to 477 s each on 16 vCPUs (AMD EPYC)."]}